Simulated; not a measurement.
{"formula": "CsAuAl2Br8", "space_group": "R-3", "property": "orbital make-up of the electronic states", "method": {"name": "r²SCAN+rVV10, with Löwdin's projections of the states", "program": "our DFT code", "known_error": "In our tests on 61 crystals, our DFT code and VASP agreed within 0.05 eV on a centre and 1 point on a share nine times in ten, but another choice of orbitals often changes a share by 10 to 60% of itself, and typically moves a centre by 0.1 eV, or by 0.3 for an early metal's d and 0.7 for a metal's p."}, "notes": ["Our DFT code projects the states on free atoms' orbitals, made orthogonal by Löwdin's method, and our own script averages over energy, so counts and shares are approximate.", "A shell's centre is the mean energy of the middle 80% of its filled states, over all its element's atoms, and its marks are the means around their 10% and 90% points. Its count includes its share of the bonds, so a formally empty shell has one too.", "Energies are from the valence-band top, and states are counted down to −12 eV, or −17 for Cs 5p, Al 3p and Br 4p. A shell may have gaps between its marks, so its centre is a mean and needn't be a level. Weight in a distant band can pull a mark far out, and the centre too.", "The shares of the highest filled and the lowest empty state are means over any states that are degenerate with them. Those within 0.3 eV can differ, since a flatter band nearby can outweigh that state.", "The empty d shell of Cs isn't projected on, so the other atoms' shares take in part of that weight.", "These states are calculated without spin–orbit coupling, which would split Au 5d, Br 4p and Cs 5p.", "The remaining notes are on the crystal's structure and ground state.", "In our tests on compounds of Rh, Ir, Pd, Pt or Au with oxygen or a halogen, the gap in r²SCAN+rVV10 was typically 30 to 50% narrower than HSE06's, which may itself be too wide.", "With spin–orbit coupling a gap in r²SCAN+rVV10 is usually too narrow, so it needn't be nearer the real one than the gap without."], "caution": "Some of these results are doubtful; see the notes after them.", "structure": {"cell": {"a": 6.714, "c": 28.776}, "sites": [["Cs", "3a", 0, 0, 0], ["Au", "3b", 0, 0, 0.5], ["Al", "6c", 0, 0, 0.2495], ["Br", "6c", 0, 0, 0.3297], ["Br", "18f", 0.0144, 0.335, 0.7756]], "relaxed_in": "r²SCAN+rVV10", "starting_structure": "a calculated one from the Alexandria database"}, "values": {"filled_shells": {"Cs 5p": {"electrons_per_atom": 6.0, "centre_eV": -7.48, "lower_mark_eV": -7.5, "upper_mark_eV": -7.4}, "Au 5d": {"electrons_per_atom": 9.9, "centre_eV": -1.66, "lower_mark_eV": -3.5, "upper_mark_eV": -0.1}, "Al 3p": {"electrons_per_atom": 1.6, "centre_eV": null, "lower_mark_eV": null, "upper_mark_eV": -2.5}, "Br 4p": {"electrons_per_atom": 5.4, "centre_eV": -2.55, "lower_mark_eV": -4.5, "upper_mark_eV": -1.2}}, "shares_within_0.3_eV_of_the_valence_band_top_percent": {"Au 5d": 51, "Br 4p": 44, "Al 3p": 1, "the rest": 3}, "shares_within_0.3_eV_of_the_conduction_band_bottom_percent": {"Br 4p": 20, "Al 3p": 1, "the rest": 79}, "shares_of_the_highest_filled_state_percent": {"Br 4p": 50, "Au 5d": 47, "the rest": 3}, "shares_of_the_lowest_empty_state_percent": {"Br 4p": 17, "the rest": 83}}, "ground_state": {"method": "r²SCAN+rVV10", "program": "our DFT code", "energy_above_hull_meV_per_atom": 54, "magnetic_order": "none"}, "notes_on_the_results": {"notes": ["Part of Al 3p lies far down, among the s bands, which pull its lower mark down to −14.9 eV, and can pull its centre too, which comes out at −7.45 eV, so neither is given as a value.", "The highest energy at which Cs 5p holds most of the states is −7.41 eV, and the next band begins 1.55 eV above that.", "The rest of the states lies in shells that aren't named, such as most elements' outer s, or in no orbital, as between the atoms. At the conduction-band bottom it is so large that the named shells are a poor description. Most metals' empty p shells aren't projected on, so their neighbours' counts and shares take in part of that weight."]}, "run_times": {"this_property": ["Our DFT code, r²SCAN+rVV10 single point with density of states (12 atoms, 5×5×5 k-mesh, 10×10×10 k-mesh for the density of states): 16 s on 16 vCPUs (AMD EPYC)."]}}